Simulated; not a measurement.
{"fragment": "CHCHC", "formula": "C3H2", "face": "θ-CuAl₂(001)", "about": "Part of a network of reactions for the thermal atomic layer deposition of CuAl2 on itself. The slab was cut from the crystal at rev-vdW-DF2's lattice (a = 6.044, c = 4.870 Å), and is 7.1 Å thick, with its lowest 55% of atoms held and Al outermost. In rev-vdW-DF2 it had the lowest surface energy of 29 endings of 9 low-index faces that aren't polar, each in its smallest cell, at chemical potentials midway between those of the film's equilibria with its two neighbouring solids. In rev-vdW-DF2's tests of this slab with Cl, CO and an adatom, a finer k-mesh than the energies' moved an energy of adsorption by up to 0.07 eV (5.8%), a wider cell (where the site was the same) by 0.02 eV (1.8%), and more held layers by 0.10 eV (8.0%), where the percentages are of those energies' mean size. The film is taken to be this form of the crystal, though it may grow in another, or be amorphous.", "method": "Plane-wave PAW DFT. rev-vdW-DF2 made the structures and vibrations, from starts that learned potentials proposed, and r²SCAN+rVV10, optB88-vdW and RPBE are single points on those structures. optB88-vdW is close kin to rev-vdW-DF2, so their agreement shows little, and RPBE has no dispersion, so it binds large fragments too weakly. A star marks what is adsorbed. Each fragment is alone in its cell on a clean face, where a film that grows is crowded and rough. Energies are electronic, with no zero-point energy unless they say so. The slab is Al64Cu24, with its lowest 48 atoms held, in a cell of 1.46 nm² by 22.5 Å, with a dipole correction. Its k-mesh is 3×3 for structures and 3×3 for energies, which are extrapolated from a Gaussian smearing of 0.2 eV. Each energy had a search for lower electronic states. rev-vdW-DF2's also tested for a magnet, and the other methods have spin only where it found one. Free molecules and solids were relaxed in rev-vdW-DF2 too, in cells and meshes of their own, and each method has one cutoff for them and the slab. Atoms count as bonded within 1.22 times the sum of their covalent radii plus 0.1 Å, and hollows of different stacking aren't told apart. Wavenumbers are with the slab held still, so by the reduced mass the stretch of a bond to one of its atoms is too low, by up to about half where that atom is much the lighter.", "search": "The learned potential PET-MAD relaxed 112 starts, which were made by docking it at random sites. It then tried 64 changes to the lowest. Another learned potential relaxed 144 more starts. DFT relaxed 5 of the proposed structures.", "known_errors": ["Against 9 binding energies of H, O and small molecules on Ru, Rh and Ir, derived from measurements, the mean absolute error was 0.33 eV (29% of the mean size) in rev-vdW-DF2, 0.49 (43%) in r²SCAN+rVV10, 0.33 (29%) in optB88-vdW and 0.29 (25%) in RPBE. In rev-vdW-DF2, all of them were too strong. RPBE's error is mostly that of NH₃ and two alkanes, which it binds too weakly or not at all. In rev-vdW-DF2, 7 differences between them of over 0.2 eV (0.61 on average) were 25% off, and 100% had the right sign. So rev-vdW-DF2 missed our pass mark (0.2 eV and 25%, with differences under 50% off and 85% right in sign). Trends between faces are barely tested. No measured case had a halogen, a precursor or a large ligand, or was on Mo or a compound.", "A random 75 early fragments were searched again, about three times as hard and from another seed. In rev-vdW-DF2 that found a state over 0.1 eV lower (3% of a mean formation energy) in 6 of them, by at most 0.8 eV. The larger ones among them had had about 50 to 65 starts on PET-MAD, where later ones have 112."], "first_starts_that_became_something_else_on_PET-MAD": {"cyclo[CCHCH]*": 12, "CHCCH*": 1}, "formation_energy_eV": {"reaction": "3 CH4(g) → CHCHC* + 5 H2(g)", "rev-vdW-DF2": 3.7, "r²SCAN+rVV10": 4.22, "optB88-vdW": 3.5, "RPBE": 4.37, "range": "0.87 eV, 22% of their mean size (0.72 eV without RPBE)", "signs": "agree"}, "in_rev-vdW-DF2": {"bonded": "C to 3 Al; C to 1 Al", "bonds_to_the_slab_Å": {"C1–Al(s)": [2.0, 2.0, 2.0], "C4–Al(s)": [1.99]}, "own_bonds_Å": {"C1–C2": 1.47, "C2–H3": 1.1, "C2–C4": 1.37, "C4–H5": 1.1}, "bader_charge_e": -2.75, "bader_charges_e": {"C1": -1.97, "C2": -0.05, "H3": 0.01, "C4": -0.75, "H5": 0.0}, "work_function_eV": {"clean": 4.06, "with_it": 4.16}, "largest_move_of_a_slab_atom_Å": 0.75, "poses_and_their_eV_above_it_on_the_structures_mesh": [["C to 3 Al; C to 1 Al", 0.0], ["C to 3 Al; C to 1 Al; C to 2 Al", 0.08], ["C to 2 Al and 1 Cu; C to 2 Al", 0.24], ["C to 2 Al and 1 Cu; C to 2 Al", 0.26]], "structure_Å": "C1 0.00 0.00 1.25; C2 0.66 0.64 2.39; H3 0.35 0.32 3.40; C4 1.62 1.61 2.26; H5 2.04 2.01 3.20; Al(s) 1.42 -0.67 0.01; Al(s) -1.31 -1.31 0.50; Al(s) -0.67 1.42 0.01; Al(s) 2.28 2.28 0.51"}, "run_times": ["a search for a fragment's poses with the learned potential PET-MAD (93 atoms): 904 s on 16 vCPUs (AMD EPYC).", "relaxations with a learned potential, and not DFT (93 atoms): 18 s on one shared H100.", "rev-vdW-DF2 relaxation of a slab, 6 runs (88 to 93 atoms): 45 to 203 s each on 16 vCPUs (AMD EPYC).", "rev-vdW-DF2 single point on a slab, with a search for lower electronic states, 4 runs (88 to 93 atoms): 23 to 319 s each on 16 vCPUs (AMD EPYC).", "r²SCAN+rVV10 single point on a slab, with a search for lower electronic states, 2 runs (88 to 93 atoms): 96 to 104 s each on 16 vCPUs (AMD EPYC).", "optB88-vdW single point on a slab, with a search for lower electronic states, 2 runs (88 to 93 atoms): 29 to 45 s each on 16 vCPUs (AMD EPYC).", "RPBE single point on a slab, with a search for lower electronic states, 2 runs (88 to 93 atoms): 28 to 53 s each on 16 vCPUs (AMD EPYC).", "rev-vdW-DF2 force constants of an adsorbate by finite differences in the DFT code (93 atoms): 789 s on 16 vCPUs (AMD EPYC)."]}